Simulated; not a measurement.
{"formula": "CsInCl2", "space_group": "C2/m", "property": "orbital make-up of the electronic states", "method": {"name": "r²SCAN+rVV10, with Löwdin's projections of the states", "program": "our DFT code", "known_error": "In our tests on 61 crystals, our DFT code and VASP agreed within 0.05 eV on a centre and 1 point on a share nine times in ten, but another choice of orbitals often changes a share by 10 to 60% of itself, and typically moves a centre by 0.1 eV, or by 0.3 for an early metal's d and 0.7 for a metal's p."}, "notes": ["Our DFT code projects the states on free atoms' orbitals, made orthogonal by Löwdin's method, and our own script averages over energy, so counts and shares are approximate.", "A shell's centre is the mean energy of the middle 80% of its filled states, over all its element's atoms, and its marks are the means around their 10% and 90% points. Its count includes its share of the bonds, so a formally empty shell has one too.", "Energies are from the valence-band top, and states are counted down to −17 eV. A shell may have gaps between its marks, so its centre is a mean and needn't be a level. Weight in a distant band can pull a mark far out, and the centre too.", "The shares of the highest filled and the lowest empty state are means over any states that are degenerate with them. Those within 0.3 eV can differ, since a flatter band nearby can outweigh that state.", "The rest of the states lies in shells that aren't named, such as most elements' outer s, or in no orbital, as between the atoms. Most metals' empty p shells aren't projected on, so their neighbours' counts and shares take in part of that weight.", "The empty d shell of Cs isn't projected on, so the other atoms' shares take in part of that weight.", "These states are calculated without spin–orbit coupling, which would split Cs 5p and In 5p.", "The remaining notes are on the crystal's structure and ground state.", "The gap of a halide in r²SCAN+rVV10 is typically 25 to 35% too narrow, by our tests."], "values": {"filled_shells": {"Cs 5p": {"electrons_per_atom": 6.0, "centre_eV": -7.86, "lower_mark_eV": -8.0, "upper_mark_eV": -7.5}, "In 5s": {"electrons_per_atom": 1.8, "centre_eV": -2.46, "lower_mark_eV": -4.8, "upper_mark_eV": -0.3}, "In 5p": {"electrons_per_atom": 1.0, "centre_eV": null, "lower_mark_eV": null, "upper_mark_eV": -0.6}, "Cl 3p": {"electrons_per_atom": 5.6, "centre_eV": -2.69, "lower_mark_eV": -4.1, "upper_mark_eV": -1.8}}, "shares_within_0.3_eV_of_the_valence_band_top_percent": {"In 5s": 56, "Cl 3p": 35, "In 5p": 8, "the rest": 2}, "shares_within_0.3_eV_of_the_conduction_band_bottom_percent": {"In 5p": 73, "Cl 3p": 5, "the rest": 21}, "shares_of_the_highest_filled_state_percent": {"In 5s": 56, "Cl 3p": 36, "In 5p": 7, "the rest": 1}, "shares_of_the_lowest_empty_state_percent": {"In 5p": 78, "Cl 3p": 2, "the rest": 20}}, "structure": {"cell": {"a": 15.071, "b": 6.263, "c": 6.882, "beta": 119.35}, "sites": [["Cs", "4i", 0.1096, 0, 0.3799], ["In", "4i", 0.3725, 0, 0.1551], ["Cl", "4i", 0.1563, 0, 0.9283], ["Cl", "4i", 0.3618, 0, 0.7568]], "relaxed_in": "r²SCAN+rVV10", "starting_structure": "a calculated one from the Alexandria database"}, "ground_state": {"method": "r²SCAN+rVV10", "program": "our DFT code", "energy_above_hull_meV_per_atom": 86, "magnetic_order": "none"}, "notes_on_the_results": {"notes": ["Part of In 5p lies far down, among the s bands, which pull its lower mark down to −15.1 eV, and can pull its centre too, which comes out at −4.40 eV, so neither is given as a value.", "The highest energy at which Cs 5p holds most of the states is −7.64 eV, and the next band begins 2.65 eV above that."]}, "run_times": {"this_property": ["Our DFT code, r²SCAN+rVV10 single point with density of states (8 atoms, 100 k-points, 900-point k-mesh for the density of states): 31 s on 16 vCPUs (Intel Xeon)."]}}